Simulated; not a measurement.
{"formula": "LaIr2SnAs", "space_group": "P4/nmm", "property": "Mössbauer parameters", "of": {"nucleus": "193Ir"}, "method": {"name": "r²SCAN", "program": "dft", "known_error": "These runs use's own PAW data, which differ from the ground state's."}, "notes": ["Spin–orbit coupling is left out, which can move the gradients at and beside Ir and Sn. In our tests it moved some heavy elements' by next to nothing, and Bi's in Bi₂Se₃ by over half."], "structure": {"origin_choice": 2, "cell": {"a": 4.488, "c": 10.171}, "sites": [["La", "2c", 0.25, 0.25, 0.2684], ["Ir", "2a", 0.75, 0.25, 0], ["Ir", "2c", 0.25, 0.25, 0.6016], ["Sn", "2c", 0.25, 0.25, 0.8622], ["As", "2b", 0.75, 0.25, 0.5]], "relaxed_in": "r²SCAN", "starting_structure": "a calculated one from the Open Quantum Materials Database"}, "values": {"sites": {"Ir1": {"isomer_shift_mm_per_s": -0.84, "quadrupole_splitting_mm_per_s": -0.22, "Vzz_1e21_V_per_m2": -1.44, "asymmetry": 0, "Vzz_axis": "along c"}, "Ir2": {"isomer_shift_mm_per_s": 0.2, "quadrupole_splitting_mm_per_s": -0.99, "Vzz_1e21_V_per_m2": -6.4, "asymmetry": 0, "Vzz_axis": "along c (towards a neighbouring Sn)"}}, "mean_isomer_shift_mm_per_s": -0.32}, "ground_state": {"method": "r²SCAN", "program": "dft", "energy_above_hull_meV_per_atom": 21, "magnetic_order": "none"}, "notes_on_the_results": {"notes": ["The parameters are for atoms at rest. Velocities are for the γ ray of 73 keV. The splitting has the sign of eQVzz, for the ground level's tabulated quadrupole moment Q of +751 mb (Stone, IAEA, INDC(NDS)-0833, 2021). A site's number counts its element's sites in the structure's order.", "By Löwdin's projections in the DFT code, Ir1's d orbitals hold 8.17 electrons, and dxy + dx²−y² − (dxz + dyz)/2 − dz² is −0.18, with z along the axis of Vzz; Ir2's d orbitals hold 8.09 electrons, and dxy + dx²−y² − (dxz + dyz)/2 − dz² is −0.24, with z along the axis of Vzz. These counts move charge from anions to cations, so they compare only between sites with like neighbours, and to about 0.03 electron. A positive imbalance makes Vzz more positive, but uneven p orbitals, which aren't counted, often outweigh it.", "The isomer shift is against Ir metal, from the density at the nucleus by a straight line that is fitted to the measured shifts of 7 sites. So few sites make the known error itself unsure, and five of them are complex ions, which we calculated in salts of our own choice."]}, "run_times": {"this_property": ["r²SCAN single point with electric field gradients (10 atoms, 1,960 k-points): 2.9 min on 4 vCPUs (Intel Xeon).", "r²SCAN single point with electric field gradients on a coarser k-mesh as a check (10 atoms, 968 k-points): 1.8 min on 4 vCPUs (Intel Xeon).", "r²SCAN single point (10 atoms, 432 k-points): 32 s on 4 vCPUs (AMD EPYC).", "Together these used 21 vCPU-minutes."]}}